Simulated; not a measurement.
{"formula": "Mo2Se3S", "space_group": "P3m1", "property": "point defect", "of": {"defect": "interstitial Se"}, "method": {"name": "r²SCAN+rVV10 supercell at one k-point, searched from several starting structures in PBEsol, corrected for its size, and set against HSE06's band edges", "program": "VASP 6.6.1, with our DFT code for the band edges and the permittivity, and pydefect 0.10.1 for the correction", "known_error": "This sort of defect wasn't checked systematically, but donors' levels deeper than 0.1 eV were 0.4 eV from measured ones on average, and anion vacancies' 0.6 eV; formation energies were 0.5 eV off for Schottky and Frenkel pairs, nearly all in halides, and a like calculation of neutral oxygen vacancies was 0.8 eV off."}, "notes": ["Charges from +2 to −2 were calculated, in a supercell of 54 atoms whose images lie 9.8 Å apart. There, at one mean-value k-point, away from Γ, VASP relaxed 22 defect structures with PBEsol, and then, with r²SCAN+rVV10, the best at each charge that the defect held. A relaxation stops, often at its first step in the second functional, once it is predicted to gain under 4 meV more in the first or 8 meV in the second, and that gain is counted. One that runs out of steps may have up to 50 meV left. The size correction (after Kumagai and Oba) uses a static permittivity of 6.6 to 16.1 by axis.", "Each charge's spin was chosen in PBEsol, at a k-point that splits degenerate levels, so a higher one may be the true one. Only its likeliest places were calculated, so a lower one may have been missed. Only the nearest neighbours are listed, so longer bonds may be left out."], "caution": "Some of these results are doubtful; see the notes after them.", "structure": {"cell": {"a": 3.271, "c": 12.923}, "sites": [["Mo", "1a", 0, 0, 0], ["Mo", "1b", "1/3", "2/3", 0.4902], ["Se", "1a", 0, 0, 0.361], ["Se", "1a", 0, 0, 0.6193], ["Se", "1b", "1/3", "2/3", 0.8699], ["S", "1b", "1/3", "2/3", 0.117]], "relaxed_in": "r²SCAN+rVV10", "starting_structure": "a calculated one from the Open Quantum Materials Database"}, "values": {"host_band_gap_eV": 1.22, "stable_charges": [1, 0, -2], "transition_levels": [{"charges": "+1/0", "above_valence_band_eV": 0.28, "below_conduction_band_eV": 0.94}, {"charges": "0/-2", "above_valence_band_eV": 1.01, "below_conduction_band_eV": 0.2}], "formation_energy_with_fermi_level_at_valence_band_top_eV": {"+1": 3.45, "0": 3.73, "-1": 4.88, "-2": 5.75}, "formation_energy_with_fermi_level_in_mid_gap_eV": 3.73, "growth_for_these_energies": {"favours_the_defect": "most", "chemical_potentials_from_elements_at_0_K_eV": {"Se": 0.0}, "in_equilibrium_with": ["the phases into which the crystal would decompose, in its place", "elemental Se"]}, "opposite_growth": {"chemical_potentials_from_elements_at_0_K_eV": {"Se": -1.13}, "in_equilibrium_with": ["the phases into which the crystal would decompose, in its place", "elemental Mo", "solid Mo₃Se₄S₂ from our own calculations"], "adds_to_formation_energy_eV": 1.13}, "unpaired_electrons": {"+1": 1, "0": 0, "-2": 0}, "capture_of_a_carrier": {"charge_before": -2, "captures": "hole", "zero_phonon_line_eV": 0.88, "relaxation_energy_eV": 0.12, "mean_phonon_energy_meV": 14, "huang_rhys_factor": 8.7, "classical_barrier_to_nonradiative_capture_eV": 1.18, "emission_peak_if_radiative_eV": 0.75, "emission_width_at_300_K_eV": 0.19}}, "ground_state": {"method": "r²SCAN+rVV10", "program": "our DFT code", "energy_above_hull_meV_per_atom": 7, "magnetic_order": "none"}, "notes_on_the_results": {"notes": ["Aligned by the mean electrostatic potential, HSE06's valence-band top lies 0.23 eV below r²SCAN+rVV10's, and its conduction-band bottom 0.12 eV above r²SCAN+rVV10's, whose gap is 0.86 eV with the supercell's settings. Unless it is said below, a deep level stays put while those edges move, so its depth changes by that edge's shift.", "The level (0/−2) takes more than one electron at once (negative U), and there the charge −1 lies 0.14 eV higher.", "At a charge of −2, it has 6 Se at 2.64 to 2.71 Å. At a charge of 0, it has 1 S at 2.15 Å and 1 Se at 2.38 Å. At a charge of +1, with one unpaired electron and 59% of the atoms' spin on one Se and one Mo, it has 1 S at 2.16 Å and 1 Se at 2.42 Å.", "At a charge of +2 it or the atoms near it can rearrange, but the best such structure that was found misses being stable by 0.00 eV where it comes nearest: it has 1 S at 2.15 Å and 2 Se at 2.52 Å.", "These energies put the crystal 7 meV per atom above its competing phases of other formulas, which is within the functional's error, so it is taken as level with them, which narrows the chemical potentials' range or fixes them.", "At a charge of −2 the defect can capture a hole from the valence-band top, which frees 0.88 eV. The atoms then move, by 6.4 amu^½ Å in mass-weighted distance, and give 0.12 eV to phonons, so the emission peaks at 0.75 eV. By the forces that set off that motion, the phonons' mean energy is 14 meV, and so the Huang–Rhys factor is 8.7. That makes the band 0.10 eV wide at half its height in the cold, and 0.19 eV at 300 K. The two states' parabolas cross 1.2 eV up, which is the classical barrier to capture without light. Any error in HSE06's gap passes into these energies. This capture is at the level (−1/−2), 0.88 eV above the valence-band top and 0.34 eV below the conduction-band bottom. That isn't among the levels above, since the state at a charge of −1 misses being stable by 0.14 eV where it comes nearest. In that state, with one unpaired electron and 74% of the atoms' spin on two Mo and one Se, it has 6 Se at 2.54 to 2.77 Å. Stiff modes rule the phonons' mean energy, so the Huang–Rhys factor is a lower bound. In our tests in GaN, this method's emission peaks were 0.15 to 0.9 eV too low.", "At a charge of +2 and 0 at least one starting structure didn't settle, or rearranged the whole cell, and is left out. That near the conduction-band bottom, and at so high a charge, (0/−2) may not lie in the gap at all, given the error of the correction for the cell's size.", "These numbers aren't settled, and are only for information. With the Fermi level at the valence-band top, the formation energy came out at 3.45 eV at a charge of +2.", "The remaining notes are on the crystal's structure and ground state.", "At its size, the gap in r²SCAN+rVV10 is typically 20 to 40% too narrow, by our tests, and can be under half the real one."]}, "run_times": {"this_property": ["Our DFT code, r²SCAN single point, 2 runs (6 atoms): 4 s (98 k-points) and 7 s (432 k-points) on 4 vCPUs (AMD EPYC).", "Our DFT code, r²SCAN single point with band energies, 3 runs (6 atoms, 225 k-points): from 5 s (bands at 12 k-points) to 13 s (bands at 123 k-points) on 4 vCPUs (AMD EPYC), summing to 27 s.", "Our DFT code, HSE06 single point with band energies (6 atoms, 144 k-points, bands at 2 k-points): 42 s on 16 vCPUs (AMD EPYC).", "Our DFT code, HSE06 single point (6 atoms, 144 k-points): 31 s on 16 vCPUs (AMD EPYC).", "Our DFT code, r²SCAN DFPT Γ-point phonons, permittivity and Born charges with their ground state (6 atoms, 225 k-points, 225-point k-mesh for the density and further k-points of its own for the field's response): 28 s on 16 vCPUs (AMD EPYC).", "pydefect, finite-size charge corrections, 20 runs: 2 to 3 s each on 4 vCPUs (AMD EPYC), summing to 43 s.", "Its runs, timed or not, include those on the perfect crystal, and any on an element, but not those behind its hull of competing phases."]}}